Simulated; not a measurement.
{"formula": "Bi4Te2O9Br2", "space_group": "P4mm", "property": "refractive index and optical absorption", "method": {"name": "r²SCAN+rVV10 by independent particles, moved to HSE06's gap, without excitons, local fields, phonons or spin–orbit coupling", "program": "dft", "known_error": "In our tests on 54 crystals with direct gaps over 1.2 eV, it missed the refractive index measured below the gap by 3% on average, while Abbe numbers were about a quarter too high, and absorption near the edge was often only half the measured."}, "notes": ["Local fields would lower the index and the absorption most for light polarised perpendicular to its layers. In our tests on four layered semiconductors, that index less the one within the layers was 0.2 to 0.6 too high, so a large birefringence may be half the real one, and a small one many times too small or of the wrong sign. If p, d or f levels of Bi and Te form a band edge, spin–orbit coupling mixes them, which can brighten a weak or forbidden transition, though not one that parity forbids, and can shrink the spread between polarisations.", "The onsets share the error of HSE06's gap. In our tests on 56 compounds of Tl, Pb or Bi, HSE06 without spin–orbit coupling missed the measured gap by 0.5 eV on average, and was usually too wide.", "The remaining notes are on the crystal's structure and ground state.", "Without spin–orbit coupling, a wide gap in r²SCAN+rVV10 of an oxide of Bi is typically within about 10% of the measured edge of absorption.", "With spin–orbit coupling a gap in r²SCAN+rVV10 is usually too narrow, so it needn't be nearer the real one than the gap without."], "caution": "Some of these results are doubtful; see the notes after them.", "values": {"refractive_index_at_long_wavelengths": 2.39, "electronic_permittivity": 5.72, "refractive_index_at_589_nm": 2.49, "refractive_index_at_589_nm_by_polarisation": {"across c": 2.56, "along c": 2.36}, "birefringence_at_long_wavelengths": 0.175, "birefringence_at_589_nm": 0.203, "abbe_number": 19, "onset_of_direct_absorption_at_1_per_μm_eV": 3.77, "onset_above_band_gap_eV": 0.75, "onset_of_direct_absorption_at_10_per_μm_eV": 4.18, "direct_absorption_at_589_nm_per_μm": 0, "efficiency_of_an_ideal_solar_cell_0.5_μm_thick_by_direct_absorption_percent": 0.5}, "structure": {"cell": {"a": 5.498, "c": 9.34}, "sites": [["Bi", "1a", 0, 0, 0], ["Bi", "1b", 0.5, 0.5, 0.0147], ["Bi", "2c", 0.5, 0, 0.7402], ["Te", "1a", 0, 0, 0.4912], ["Te", "1b", 0.5, 0.5, 0.442], ["Br", "2c", 0.5, 0, 0.2028], ["O", "1a", 0, 0, 0.6902], ["O", "4d", 0.257, 0.257, 0.8843], ["O", "4d", 0.2697, 0.2697, 0.5369]], "relaxed_in": "r²SCAN+rVV10", "starting_structure": "a calculated one from the Materials Project"}, "ground_state": {"method": "r²SCAN+rVV10", "program": "dft", "energy_above_hull_meV_per_atom": 31, "magnetic_order": "none"}, "notes_on_the_results": {"notes": ["Every transition is moved up by 0.77 eV, which makes the least direct gap 3.42 eV, as in HSE06. The band gap in HSE06 is 3.02 eV, and without phonons nothing is absorbed between the two.", "The transition across r²SCAN+rVV10's least direct gap, at Γ, is forbidden or nearly so: its Kane energy 2|p|²/m is under 0.01 eV. The first transition at that point whose mean Kane energy is 1 eV or more lies 0.48 eV higher.", "Direct absorption that is under 1 per μm, but can still matter in a thick piece, begins at the least direct gap of 3.42 eV.", "Some polarisation reaches 1 per μm at 3.70 eV, and at 3.81 eV all of them do, a spread of 0.11 eV. By axis, it is first reached at 3.81 eV across c and 3.70 eV along c.", "Up to 10 eV, the mean ε₂, smoothed by 0.1 eV, has a peak of 9.7 at 7.1 eV.", "Sunlight (AM1.5G) offers 1.8 mA/cm² above the band gap of 3.02 eV, of which a film 500 nm thick on a mirror, with no reflection at its front, absorbs 0.2 by direct transitions. With only the radiative loss of a perfect absorber with that gap, a film's efficiency would be 0.5%. With so indirect a gap a real film also absorbs with a phonon's help, as silicon does, and could be far more efficient.", "Spin–orbit coupling, which is left out, narrows the least direct gap by 0.20 eV, and may move the onsets by as much.", "The remaining notes are on the crystal's structure and ground state.", "Learned potentials relaxed some other structures of this formula and put them higher, and DFT didn't calculate them, so one may still be lower."]}, "run_times": {"this_property": ["HSE06 single point with band energies (17 atoms, 75 k-points, bands at 5 k-points): 62 s on 16 vCPUs (Intel Xeon).", "r²SCAN+rVV10 single point with independent-particle optics (17 atoms, 75 k-points, 138 bands, k·p interpolation between the k-points): 1.7 min on 4 vCPUs (Intel Xeon).", "r²SCAN+rVV10 single point with independent-particle optics (17 atoms, 75 k-points, 1 k-point for the optics, 29 empty bands): 64 s on 4 vCPUs (Intel Xeon).", "Together these used 28 vCPU-minutes."]}}